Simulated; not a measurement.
{"formula": "La2PtSi3", "space_group": "Fmmm", "property": "electric field gradients and quadrupole couplings", "method": {"name": "r²SCAN", "program": "dft", "known_error": "These runs use's own PAW data, which differ from the ground state's."}, "notes": ["The gradients are for atoms at rest. Vzz is the tensor's principal value of largest size. A coupling is the size of eQVzz/h, for the isotope's tabulated quadrupole moment Q (Stone, IAEA, INDC(NDS)-0833, 2021). A site's number counts its element's sites in the structure's order.", "Spin–orbit coupling is left out, which can move the gradients at and beside Pt. In our tests it moved some heavy elements' by next to nothing, and Bi's in Bi₂Se₃ by over half.", "We haven't compared a gradient at Pt with measurement, so the known error doesn't cover it."], "caution": "Some of these results are doubtful; see the notes after them.", "structure": {"cell": {"a": 8.283, "b": 8.917, "c": 14.325}, "sites": [["La", "8f", 0.25, 0.25, 0.25], ["La", "8h", 0, 0.2468, 0], ["Pt", "8i", 0, 0, 0.333], ["Si", "8i", 0, 0, 0.166], ["Si", "16n", 0.2496, 0, 0.0831]], "relaxed_in": "r²SCAN", "starting_structure": "a calculated one from the Alexandria database"}, "values": {"sites": {"La1": {"Vzz_1e21_V_per_m2": 4.75, "asymmetry": 0.74, "isotope": "139La", "quadrupole_coupling_size_MHz": 23.7, "highest_NQR_line_MHz": 4.78}, "La2": {"Vzz_1e21_V_per_m2": 2.78, "asymmetry": 0.27, "isotope": "139La", "quadrupole_coupling_size_MHz": 13.9, "highest_NQR_line_MHz": 2.95}, "Pt": {"Vzz_1e21_V_per_m2": 29.3, "asymmetry": 0.0, "Vzz_axis": "along b"}, "Si1": {"Vzz_1e21_V_per_m2": 2.17, "asymmetry": 0.06}, "Si2": {"Vzz_1e21_V_per_m2": 2.15, "asymmetry": 0.06}}}, "ground_state": {"method": "r²SCAN", "program": "dft", "energy_above_hull_meV_per_atom": 0, "magnetic_order": "none"}, "notes_on_the_results": {"notes": ["By Löwdin's projections in the DFT code, Pt's d orbitals hold 8.98 electrons, and dxy + dx²−y² − (dxz + dyz)/2 − dz² is −0.11, with z along the axis of Vzz. These counts move charge from anions to cations, so they compare only between sites with like neighbours, and to about 0.03 electron. A positive imbalance makes Vzz more positive, but uneven p orbitals, which aren't counted, often outweigh it.", "The gradient at Pt is what is left of large parts that cancel.", "At La1, La2, Si1 and Si2, a coarser mesh of k-points may change the gradient by up to a quarter, or by 0.04 × 10²¹ V/m² where it is small."]}, "run_times": {"this_property": ["r²SCAN single point with electric field gradients (12 atoms, 768 k-points): 2.5 min on 4 vCPUs (Intel Xeon).", "r²SCAN single point with electric field gradients on a coarser k-mesh as a check (12 atoms, 360 k-points): 25 s on 4 vCPUs (Intel Xeon).", "r²SCAN single point (12 atoms, 360 k-points): 13 s on 16 vCPUs (AMD EPYC).", "Together these used 15 vCPU-minutes."]}}